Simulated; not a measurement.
{"material": "amorphous SiO₂/largely crystalline HfO₂ with an oxide layer of 75% Li and 25% Na", "family": "dipole layers between amorphous silica and largely crystalline hafnia", "design": {"dopant": "Li", "codopant": "Na", "share": 25}, "added_cations_1e14_per_cm2": {"Li": 5.44, "Na": 1.81}, "method": "Learned potentials made this structure. NEP89 quenched the two films, and PET-MAD relaxed them, and then, with every mass set to 25 u, melted the middle of the stack at 5000 K, held it at 3200 K for 4.5 ps, cooled it to 1400 K in 9 ps and then to 100 K, and relaxed it. r²SCAN at 500 eV (PAW, Γ point, dipole correction) then relaxed it for up to 12 steps, towards 0.12 eV/Å. Atoms tagged 0 stayed where the potentials put them, and those tagged 2 moved as one body. The undoped stacks' and crystalline oxides' values were calculated beforehand in the DFT code, with the same PAW files. A threshold shift is the vacuum step of a blank, which is the same stack with a layer of HfO₂, less this stack's.", "check_against_measurements": "This method missed its check: for six elements, differences between mean shifts were 0.32 V off, where 0.25 was allowed and predicting no change gives 0.44. That supports a large change's direction, and not its size. The other quantities are unchecked. No measured shift was compared for Li. No measured shift was compared for Na.", "limits": "There is no silicon channel, gate metal or fixed charge, and the layer was put at the interface by hand. The potentials have no explicit long-range electrostatics. PET-MAD's energies favour large dipoles more than r²SCAN's do, so it probably exaggerates differences between layers. The slab's free faces can set its gap. The melt's height is fixed by an assumed volume for each oxide, which the added thickness mostly repeats.", "note": "This is one small glass. Its step scatters from glass to glass by 0.6 to 1.2 V, depending on the layer, so only the mean of many is a prediction. A state's shares are as the DFT code divides it among the atoms, and another division would give other shares.", "zero_of_the_shifts": "The blank only adds HfO₂ to HfO₂, which should shift nothing, yet its vacuum step lies 0.26 ± 0.05 V from that of the stack with no layer, for an unknown cause. So the zero of these shifts is unsure by about that much, and those from the blank were mostly more negative than the measured ones.", "threshold_shift_of_all_cells_V": {"mean": -1.028, "standard_error": 0.078, "cells": 127, "mean_from_the_stack_with_no_layer": -0.762}, "r2SCAN": {"vacuum_step_hafnia_less_silica_eV": -0.697, "slab_gap_eV": 3.946, "highest_filled_state_shares": {"O": 0.93, "Si": 0.04, "Hf": 0.0, "Na": 0.01, "Li": 0.02}, "lowest_empty_state_shares": {"O": 0.5, "Si": 0.06, "Hf": 0.33, "Na": 0.07, "Li": 0.04}, "threshold_shift_V": -1.302, "largest_force_left_eV_per_angstrom": 0.075, "dopants": {"Li": {"effective_coordination_number": 2.83, "oxygen_bond_angstrom": 1.894, "share_of_its_oxygens_on_Si": 0.69, "share_of_its_oxygens_on_Hf": 0.31}, "Na": {"effective_coordination_number": 3.52, "oxygen_bond_angstrom": 2.361, "share_of_its_oxygens_on_Si": 0.86, "share_of_its_oxygens_on_Hf": 0.43}}, "Si_O_Si_bridges": 45, "oxygens_on_one_Si": 7, "O_O_bonds": 0}, "HSE06_on_that_structure": {"vacuum_step_hafnia_less_silica_eV": -0.761, "slab_gap_eV": 5.088}, "structure_from_the_learned_potentials": {"cell_angstrom": [10.5, 10.5, 28.0], "elements": "O O O O Si O O Si O O O Si O O Si O O Si O O O O O O O O O O Si O Si O Si O O Si O Si O O O O Si O Si O O Si O O Si Si Si O O Si O O O O O Si Si O Si Si O Si Si Si O O O O O O O O O O O Hf Hf O Hf Hf O O O O O O O O O O O O O Hf O Hf O Hf O O O Hf O O O O Hf O O O O O Hf O Hf O Hf Hf Hf Hf Hf Hf Hf Hf O O O Hf Hf O O Hf O O O Hf O Hf Na Li Li Na Li O O O O Li Li Li", "tags": "101111010100111100110011010010011000100010010101010101110000000101001001112111112221212111222121222222121211122211112212112111112122122222221112111111111111", "positions_angstrom": [[1.06, 1.765, 10.252], [8.316, 8.392, 5.65], [5.751, 5.114, 12.016], [1.814, 1.076, 12.978], [3.108, 1.458, 14.03], [9.991, 5.44, 12.35], [6.318, 6.711, 5.472], [4.297, 4.9, 11.235], [1.421, 1.264, 5.726], [6.158, 2.121, 11.318], [6.534, 1.057, 6.15], [5.37, 5.598, 6.163], [4.482, 9.247, 10.373], [4.458, 4.957, 9.626], [8.935, 9.59, 11.625], [0.301, 2.949, 12.347], [9.181, 1.003, 5.792], [1.27, 0.757, 9.022], [7.704, 10.037, 12.489], [8.248, 3.344, 12.778], [0.269, 9.429, 5.926], [5.67, 9.144, 5.958], [9.85, 8.193, 11.916], [3.324, 7.289, 9.541], [2.613, 5.385, 7.766], [7.71, 6.769, 12.186], [7.86, 4.992, 8.328], [8.038, 2.604, 7.508], [6.172, 6.587, 12.679], [3.978, 0.631, 5.926], [2.709, 4.539, 6.382], [9.258, 6.375, 10.051], [3.726, 7.791, 11.153], [3.137, 3.019, 6.68], [5.168, 0.045, 8.224], [8.206, 8.943, 8.551], [2.027, 9.916, 9.645], [0.126, 0.5, 6.309], [1.202, 4.577, 5.79], [2.591, 0.856, 8.096], [3.339, 6.066, 11.756], [9.595, 8.329, 7.972], [6.825, 8.054, 6.233], [5.279, 7.683, 11.881], [2.78, 1.459, 6.595], [3.873, 1.266, 10.289], [8.992, 4.563, 5.988], [9.208, 6.699, 11.643], [10.44, 6.802, 5.998], [3.77, 3.436, 11.678], [10.389, 5.257, 6.471], [0.729, 1.462, 11.84], [3.793, 6.082, 8.607], [10.139, 0.234, 11.689], [9.277, 3.829, 10.347], [4.61, 2.002, 11.537], [3.939, 5.173, 5.495], [8.042, 10.459, 7.985], [7.034, 8.044, 7.862], [0.086, 0.824, 7.921], [4.993, 6.322, 7.564], [9.786, 8.22, 6.356], [7.77, 4.099, 6.978], [8.3, 9.161, 10.143], [9.235, 4.966, 9.197], [3.871, 10.392, 9.434], [6.305, 4.276, 6.32], [5.329, 0.082, 6.601], [9.506, 3.877, 12.013], [7.97, 1.132, 6.873], [10.423, 5.112, 8.105], [2.55, 8.442, 11.99], [4.65, 1.746, 16.872], [1.903, 3.51, 18.512], [5.751, 7.011, 22.474], [9.872, 5.256, 16.901], [1.908, 6.968, 18.673], [7.44, 1.748, 16.835], [4.721, 8.618, 16.783], [4.717, 5.285, 16.775], [8.513, 1.759, 20.712], [1.793, 8.756, 22.1], [4.38, 0.008, 21.001], [4.637, 10.45, 18.775], [9.627, 3.51, 21.001], [5.987, 5.203, 18.376], [5.791, 5.254, 20.518], [2.209, 5.295, 16.744], [7.414, 5.215, 16.759], [4.626, 6.977, 18.846], [8.192, 7.006, 22.527], [2.941, 0.007, 22.525], [3.264, 5.258, 20.713], [2.151, 1.694, 16.905], [0.5, 7.009, 22.472], [4.621, 3.526, 18.762], [5.751, 3.507, 22.476], [0.543, 8.756, 20.515], [2.941, 3.507, 22.528], [1.792, 5.257, 22.1], [8.192, 0.007, 22.525], [7.045, 8.756, 22.102], [6.059, 6.742, 14.252], [1.793, 1.755, 22.101], [9.868, 7.008, 18.845], [0.541, 5.258, 20.514], [9.864, 10.492, 18.853], [0.801, 8.724, 18.359], [7.146, 6.99, 18.602], [3.264, 1.758, 20.712], [8.515, 8.756, 20.711], [8.512, 5.258, 20.71], [8.63, 6.992, 17.257], [7.155, 10.473, 18.637], [7.168, 3.502, 18.648], [2.202, 8.632, 16.778], [8.192, 3.509, 22.528], [5.791, 1.749, 20.519], [3.359, 6.957, 17.246], [0.541, 1.748, 20.516], [3.296, 3.403, 16.926], [1.885, 10.433, 18.575], [7.044, 1.755, 22.103], [6.002, 8.751, 18.363], [3.332, 10.484, 17.046], [0.812, 5.224, 18.344], [0.792, 1.728, 18.386], [8.618, 3.476, 17.257], [4.378, 3.508, 21.005], [5.976, 1.753, 18.354], [2.941, 7.007, 22.526], [5.792, 8.755, 20.518], [9.873, 8.745, 16.896], [9.63, 0.008, 20.999], [7.044, 5.257, 22.103], [3.264, 8.757, 20.711], [0.501, 3.509, 22.47], [4.379, 7.009, 21.002], [5.751, 0.008, 22.474], [0.5, 0.008, 22.472], [9.878, 3.503, 18.848], [8.608, 0.01, 17.271], [9.884, 1.742, 16.91], [9.629, 7.008, 20.999], [2.077, 4.503, 13.23], [6.108, 9.415, 11.469], [6.928, 3.704, 11.553], [1.94, 9.154, 13.91], [1.221, 8.688, 10.84], [3.049, 2.92, 14.769], [3.186, 0.171, 15.011], [7.408, 8.745, 16.725], [4.356, 1.306, 12.992], [6.059, 5.375, 15.418], [6.03, 8.309, 15.315], [7.411, 1.51, 12.58]]}, "structure_after_r2SCAN": {"cell_angstrom": [10.5, 10.5, 28.0], "elements": "O O O O Si O O Si O O O Si O O Si O O Si O O O O O O O O O O Si O Si O Si O O Si O Si O O O O Si O Si O O Si O O Si Si Si O O Si O O O O O Si Si O Si Si O Si Si Si O O O O O O O O O O O Hf Hf O Hf Hf O O O O O O O O O O O O O Hf O Hf O Hf O O O Hf O O O O Hf O O O O O Hf O Hf O Hf Hf Hf Hf Hf Hf Hf Hf O O O Hf Hf O O Hf O O O Hf O Hf Na Li Li Na Li O O O O Li Li Li", "tags": "101111010100111100110011010010011000100010010101010101110000000101001001112111112221212111222121222222121211122211112212112111112122122222221112111111111111", "positions_angstrom": [[1.01, 1.851, 10.154], [8.316, 8.392, 5.65], [5.943, 5.058, 11.607], [1.75, 0.799, 12.613], [3.005, 0.937, 13.692], [9.995, 5.411, 12.354], [6.318, 6.711, 5.472], [4.375, 4.797, 11.135], [1.421, 1.264, 5.726], [6.234, 1.94, 11.272], [6.534, 1.057, 6.15], [5.37, 5.598, 6.163], [4.442, 9.28, 10.42], [4.356, 4.834, 9.528], [8.883, 9.554, 11.594], [0.26, 2.874, 12.339], [9.181, 1.003, 5.792], [1.27, 0.757, 9.022], [7.718, 9.972, 12.559], [8.201, 3.315, 12.72], [0.269, 9.429, 5.926], [5.67, 9.144, 5.958], [9.878, 8.2, 11.904], [3.383, 7.281, 9.553], [2.613, 5.385, 7.766], [7.766, 6.802, 12.227], [7.86, 4.992, 8.328], [8.038, 2.604, 7.508], [6.21, 6.43, 12.495], [3.978, 0.631, 5.926], [2.709, 4.539, 6.382], [9.271, 6.365, 10.057], [3.768, 7.74, 11.158], [3.137, 3.019, 6.68], [5.168, 0.045, 8.224], [8.206, 8.943, 8.551], [2.01, 9.943, 9.68], [0.126, 0.5, 6.309], [1.202, 4.577, 5.79], [2.591, 0.856, 8.096], [3.478, 5.961, 11.751], [9.595, 8.329, 7.972], [6.825, 8.054, 6.233], [5.343, 7.642, 11.824], [2.78, 1.459, 6.595], [3.892, 1.335, 10.167], [8.992, 4.563, 5.988], [9.242, 6.69, 11.642], [10.44, 6.802, 5.998], [3.948, 3.353, 11.74], [10.389, 5.257, 6.471], [0.63, 1.427, 11.686], [3.793, 6.082, 8.607], [9.984, 0.274, 11.458], [9.247, 3.823, 10.349], [4.679, 1.88, 11.475], [3.939, 5.173, 5.495], [8.042, 10.459, 7.985], [7.034, 8.044, 7.862], [0.086, 0.824, 7.921], [4.993, 6.322, 7.564], [9.786, 8.22, 6.356], [7.77, 4.099, 6.978], [8.233, 9.099, 10.147], [9.235, 4.966, 9.197], [3.879, 10.403, 9.423], [6.305, 4.276, 6.32], [5.329, 0.082, 6.601], [9.492, 3.855, 12.019], [7.97, 1.132, 6.873], [10.423, 5.112, 8.105], [2.543, 8.285, 11.989], [4.244, 1.036, 16.398], [1.452, 2.827, 17.981], [5.309, 6.285, 21.89], [9.442, 4.545, 16.304], [1.471, 6.281, 18.096], [7.018, 1.04, 16.246], [4.276, 7.949, 16.272], [4.286, 4.604, 16.222], [8.072, 1.033, 20.127], [1.352, 8.03, 21.516], [3.938, -0.719, 20.416], [4.225, 9.73, 18.242], [9.186, 2.783, 20.416], [5.576, 4.503, 17.806], [5.35, 4.528, 19.934], [1.777, 4.611, 16.174], [6.982, 4.48, 16.204], [4.201, 6.264, 18.279], [7.751, 6.279, 21.942], [2.5, -0.719, 21.94], [2.823, 4.532, 20.128], [1.747, 1.011, 16.369], [0.059, 6.283, 21.888], [4.208, 2.841, 18.22], [5.309, 2.781, 21.891], [0.102, 8.029, 19.931], [2.5, 2.781, 21.944], [1.351, 4.531, 21.516], [7.751, -0.72, 21.94], [6.604, 8.03, 21.517], [5.923, 6.272, 14.037], [1.352, 1.029, 21.516], [9.423, 6.294, 18.233], [0.1, 4.532, 19.93], [9.433, 9.76, 18.252], [0.346, 8.025, 17.76], [6.726, 6.279, 18.01], [2.823, 1.032, 20.127], [8.074, 8.03, 20.127], [8.071, 4.532, 20.126], [8.182, 6.279, 16.636], [6.751, 9.779, 18.077], [6.753, 2.789, 18.084], [1.76, 7.948, 16.174], [7.75, 2.782, 21.943], [5.35, 1.023, 19.934], [2.923, 6.275, 16.699], [0.099, 1.022, 19.932], [2.912, 2.74, 16.492], [1.449, 9.718, 18.016], [6.602, 1.029, 21.518], [5.594, 8.05, 17.817], [2.94, 9.807, 16.56], [0.361, 4.532, 17.757], [0.356, 1.025, 17.802], [8.192, 2.766, 16.676], [3.937, 2.782, 20.42], [5.605, 1.041, 17.809], [2.5, 6.28, 21.941], [5.351, 8.029, 19.933], [9.446, 8.026, 16.269], [9.188, -0.718, 20.415], [6.603, 4.531, 21.518], [2.823, 8.031, 20.126], [0.06, 2.783, 21.886], [3.938, 6.283, 20.417], [5.31, -0.718, 21.889], [0.059, -0.719, 21.888], [9.443, 2.788, 18.26], [8.181, -0.696, 16.671], [9.47, 1.026, 16.316], [9.188, 6.282, 20.414], [2.147, 4.198, 13.228], [6.01, 9.495, 11.612], [7.054, 3.528, 11.229], [1.482, 8.512, 13.856], [1.249, 8.744, 10.893], [2.888, 2.383, 14.431], [2.975, -0.434, 14.529], [6.974, 8.081, 16.194], [4.354, 0.946, 12.77], [5.657, 4.706, 14.889], [5.576, 7.851, 14.9], [7.439, 1.446, 12.606]]}, "run_times": ["melt and quench of 2 cells with the learned potential PET-MAD, 64 runs (156 atoms): 2,222 to 4,991 s each on 4 vCPUs (AMD EPYC, Intel Xeon).", "r²SCAN relaxation, 127 runs (156 atoms): 95 to 758 s each on 16 vCPUs (AMD EPYC, Intel Xeon).", "HSE06 single point, 4 runs (156 atoms): 324 to 595 s each on 16 vCPUs (AMD EPYC, Intel Xeon)."]}